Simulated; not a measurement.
{"formula": "LuCoO3", "space_group": "Pnma", "property": "Bader charges", "method": {"name": "r²SCAN+U (U = 2.3 eV on Co), with Bader's analysis of the density", "program": "our DFT code", "known_error": "In our tests on over 100 crystals, our DFT code's and VASP's mean charges of an element differed by 0.01 e in the median, and by about 0.3 e at most, in perchlorates, where our DFT code's match a calculation with all the electrons."}, "notes": ["A Bader charge is not an oxidation state: in a salt it's usually smaller, and in an alloy it also counts how the atoms share the space.", "Our own script averages the atoms' charges, and gives any maximum of the density on a bond between two like atoms of a non-metal or metalloid to those atoms.", "The remaining notes are on the crystal's structure and ground state.", "A real form can lie above another if it is made at high pressure or temperature. DFT can also misrank two forms, as r²SCAN puts rutile above anatase, and hcp Co above bcc.", "In a compound of low-spin Fe, Co or Ni without moments, the gap in r²SCAN+U can be too wide as well as too narrow."], "caution": "The crystal's structure or ground state is in some doubt; see the notes after the results.", "values": {"mean_charges_e": {"Lu": 2.22, "Co": 1.49, "O": -1.24}, "mean_basin_volumes_Å3": {"Lu": 11.0, "Co": 7.1, "O": 10.5}}, "structure": {"cell": {"a": 5.397, "b": 7.287, "c": 5.059}, "sites": [["Lu", "4c", 0.0752, 0.25, 0.4783], ["Co", "4a", 0, 0, 0], ["O", "4c", 0.4664, 0.25, 0.6087], ["O", "8d", 0.1966, 0.5538, 0.6899]], "relaxed_in": "r²SCAN+U (U = 2.3 eV on Co)", "starting_structure": "a measured one from the Crystallography Open Database"}, "ground_state": {"method": "r²SCAN+U", "program": "our DFT code", "energy_above_hull_meV_per_atom": 24, "magnetic_order": "none"}, "notes_on_the_results": {"notes": ["The remaining notes are on the crystal's structure and ground state.", "The crystal lies 24 meV per atom above another structure of this formula, one from our own calculations in space group P2_1/m."]}, "run_times": {"this_property": ["Our DFT code, r²SCAN+U single point with Bader charges (20 atoms, 200 k-points): 40 s on 4 vCPUs (AMD EPYC)."]}}